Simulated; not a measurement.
{"formula": "KI", "space_group": "Fm-3m", "property": "the band gap in LAK, TASK, mTASK or HLE17, semilocal stand-ins for a hybrid", "method": {"name": "a meta-GGA made for gaps, starting from the crystal as relaxed in r²SCAN+rVV10", "program": "VASP 6.6.1", "settings": {"functional": "TASK"}, "run_in": "TASK", "in_general": "Each meta-GGA is self-consistent on the ground state's structure and magnetic order, without spin–orbit coupling. In our tests against measured gaps, mean errors for s–p semiconductors and wide-gap insulators were: TASK +0.1 and −0.5 eV, mTASK +0.4 and +0.5, LAK −0.2 and −2.4, HLE17 −0.3 and −1.7, and r²SCAN −0.6 and −2.5. All were low for oxides with empty d shells, and TASK averaged −0.7 in oxides and fluorides. VASP gives the levels, and our own scripts find the band edges. Any check in GPAW calls Libxc through a wrapper of our own for LAK and HLE17, and makes some of its PAW files afresh."}, "values": {"band_gap_in_TASK_in_eV": 7.15, "excess_of_the_least_direct_gap_over_the_band_gap_in_TASK_in_eV": 0}, "structure": {"cell": {"a": 7.006}, "sites": [["K", "4a", 0, 0, 0], ["I", "4b", 0.5, 0.5, 0.5]], "relaxed_in": "r²SCAN+rVV10", "starting_structure": "a measured one from the Crystallography Open Database"}, "notes_on_the_results": {"notes": ["Band gap in TASK, by VASP, on the structure that r²SCAN+rVV10 gave: 7.15 eV, direct, at Γ.", "Band gap in r²SCAN+rVV10 itself, by our DFT code in the ground state: 4.58 eV, direct, at Γ."]}, "run_times": {"this_calculation": ["VASP, TASK ground state and band-edge search (2 atoms, 5×5×5 k-mesh): 34 s on 16 vCPUs (AMD EPYC)."]}}